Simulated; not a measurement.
{"formula": "Sc6MgRu5", "space_group": "Immm", "property": "Bader charges", "method": {"name": "r²SCAN, with Bader's analysis of the density", "program": "our DFT code", "known_error": "In our tests on over 100 crystals, our DFT code's and VASP's mean charges of an element differed by 0.01 e in the median, and by about 0.3 e at most, in perchlorates, where our DFT code's match a calculation with all the electrons."}, "notes": ["Sites are numbered by element in the order of the structure's list, and are given only where an element's atoms differ by 0.05 e or more.", "A Bader charge is not an oxidation state: in a salt it's usually smaller, and in an alloy it also counts how the atoms share the space.", "Our own script averages the atoms' charges, and gives any maximum of the density on a bond between two like atoms of a non-metal or metalloid to those atoms.", "Electrons between the atoms, as in an electride, count as an atom's unless the density has a maximum there."], "structure": {"cell": {"a": 4.6, "b": 6.529, "c": 13.612}, "sites": [["Sc", "4g", 0, 0.2708, 0], ["Sc", "8l", 0, 0.2389, 0.3257], ["Mg", "2b", 0, 0.5, 0.5], ["Ru", "2c", 0.5, 0.5, 0], ["Ru", "4i", 0, 0, 0.1605], ["Ru", "4j", 0.5, 0, 0.3325]], "relaxed_in": "r²SCAN", "starting_structure": "a calculated one from the Alexandria database"}, "values": {"mean_charges_e": {"Sc": 1.43, "Mg": 1.33, "Ru": -1.99}, "charges_of_unlike_sites_e": {"Ru1": -2.17, "Ru2": -2.29, "Ru3": -1.59}, "mean_basin_volumes_Å3": {"Sc": 10.7, "Mg": 7.2, "Ru": 26.6}}, "ground_state": {"method": "r²SCAN", "program": "our DFT code", "energy_above_hull_meV_per_atom": 11, "magnetic_order": "none"}, "run_times": {"this_property": ["Our DFT code, r²SCAN single point with Bader charges (12 atoms, 480 k-points): 15 s on 16 vCPUs (AMD EPYC)."]}}